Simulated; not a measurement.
{"series": "Fluorite oxides with 4 Er on cation sites and 2 anion vacancies, in a cell of 32 formula units, stress-free", "what_changes": "the host", "about": "These values are gathered from the members' own records, and the series may have further members that aren't given here. A pair of members is compared in the methods that have both. The methods disagree on it if two put it in opposite orders, each by more than any stated margin, and it's otherwise too close to tell if one is within that margin. Signs are counted likewise. A percentage is null where the mean size is within the margin. Agreement between methods doesn't show that they're right.", "quantities": [{"quantity": "the monoclinic (P2₁/c) phase's energy over the polar phase's, in meV per formula unit", "methods_and_checks": ["DFT, from structures that the learned potential PET-MAD proposed. Each semilocal functional has its own relaxations, and any other method is a single point on those of r²SCAN+rVV10. The nearest checks against measurements follow, for r²SCAN+rVV10. The tetragonal phase's energy over the monoclinic's at 0 K, against the heats of that change in hot HfO2 and ZrO2: 28% too high on 2 values (mark 30%); the change is 98% off. This missed our marks. Whether the dopants with which one lab found a high remanent polarisation (Y, La, Sr, Ba, Nd, Sm and Er) favour polar over monoclinic HfO2, at 6.25%, more than those with a low one (Al, Ga, In, Mg, Co and Ni): 42 of 42 pairs go the right way. This met our marks. The order within either group wasn't tested. Which way HfO2's phases move with more Y, Sr, Ba, Mg or Ce, against experiment: 5 of 6 go the right way. This met our marks. The wrong one is Mg's."], "members": [{"member": "Hf0.5Zr0.5O2", "r²SCAN": -30.3, "PBEsol": -30.1, "LDA": -16.1, "HSE06": -40.4}, {"member": "HfO2", "r²SCAN": -36.3, "PBEsol": -34.7, "LDA": -22.4, "HSE06": -44.2}, {"member": "ZrO2", "note": "Its own record lists a doubt. Of two searches for the stress-free polar phase, before any neutral vacancy was added, the less distorted cell was kept, which lay 14% of the way to another phase or variant. The other, at 28%, was 19 meV per formula unit lower in r²SCAN+rVV10.", "r²SCAN": -43.8, "PBEsol": -44.2, "LDA": -32.7, "HSE06": -55.1}]}, {"quantity": "the tetragonal (P4₂/nmc) phase's energy over the polar phase's, in meV per formula unit", "methods_and_checks": ["DFT, from structures that the learned potential PET-MAD proposed. Each semilocal functional has its own relaxations, and any other method is a single point on those of r²SCAN+rVV10. The nearest checks against measurements follow, for r²SCAN+rVV10. The tetragonal phase's energy over the monoclinic's at 0 K, against the heats of that change in hot HfO2 and ZrO2: 28% too high on 2 values (mark 30%); the change is 98% off. This missed our marks. Whether the dopants with which one lab found a high remanent polarisation (Y, La, Sr, Ba, Nd, Sm and Er) favour polar over monoclinic HfO2, at 6.25%, more than those with a low one (Al, Ga, In, Mg, Co and Ni): 42 of 42 pairs go the right way. This met our marks. The order within either group wasn't tested. Which way HfO2's phases move with more Y, Sr, Ba, Mg or Ce, against experiment: 5 of 6 go the right way. This met our marks. The wrong one is Mg's."], "members": [{"member": "Hf0.5Zr0.5O2", "r²SCAN": -6.0, "PBEsol": -13.1, "LDA": -29.1, "HSE06": -9.1}, {"member": "HfO2", "note": "Its own record lists a doubt. The cell that is listed as tetragonal is so only on average. It has distorted with the cell's own period, and only 67% of the Hf and Zr that could have eight bonds keep them. An undistorted tetragonal phase would lie higher.", "r²SCAN": -0.8, "PBEsol": -6.3, "LDA": -18.1, "HSE06": -5.5}, {"member": "ZrO2", "note": "Its own record lists a doubt. Of two searches for the stress-free polar phase, before any neutral vacancy was added, the less distorted cell was kept, which lay 14% of the way to another phase or variant. The other, at 28%, was 19 meV per formula unit lower in r²SCAN+rVV10.", "r²SCAN": -41.3, "PBEsol": -46.7, "LDA": -71.2, "HSE06": -40.8}]}, {"quantity": "the polar phase's gap, in eV", "methods_and_checks": ["DFT, from structures that the learned potential PET-MAD proposed. Each semilocal functional has its own relaxations, and any other method is a single point on those of r²SCAN+rVV10. The gap counts a defect's level. The nearest checks against measurements follow. The HSE06 gap, against a film of Hf0.5Zr0.5O2: 6% too high on 1 value (mark 10%). This met our marks."], "members": [{"member": "Hf0.5Zr0.5O2", "r²SCAN+rVV10": 4.18, "r²SCAN": 4.22, "PBEsol": 3.75, "LDA": 3.74, "HSE06": 5.32}, {"member": "HfO2", "r²SCAN+rVV10": 4.27, "r²SCAN": 4.32, "PBEsol": 3.82, "LDA": 3.82, "HSE06": 5.41}, {"member": "ZrO2", "note": "Its own record lists a doubt. Of two searches for the stress-free polar phase, before any neutral vacancy was added, the less distorted cell was kept, which lay 14% of the way to another phase or variant. The other, at 28%, was 19 meV per formula unit lower in r²SCAN+rVV10.", "r²SCAN+rVV10": 3.84, "r²SCAN": 3.91, "PBEsol": 3.43, "LDA": 3.41, "HSE06": 4.93}], "agreement": {"margin": 0.03, "all methods": {"on_each_member's_sign": {"agree": 3, "disagree": 0}, "on_each_pair's_order": {"agree": 3, "disagree": 0}}, "r²SCAN against r²SCAN+rVV10": {"on_each_member's_sign": {"agree": 3, "disagree": 0}, "on_each_pair's_order": {"agree": 3, "disagree": 0}, "mean_difference": 0.0533, "mean_absolute_difference_as_percent_of_the_mean_size": 1.3, "mean_absolute_difference_in_changes_between_members_as_percent_of_their_mean_size": 7.0}, "PBEsol against r²SCAN+rVV10": {"on_each_member's_sign": {"agree": 3, "disagree": 0}, "on_each_pair's_order": {"agree": 3, "disagree": 0}, "mean_difference": -0.43, "mean_absolute_difference_as_percent_of_the_mean_size": 10.5, "mean_absolute_difference_in_changes_between_members_as_percent_of_their_mean_size": 9.3}, "LDA against r²SCAN+rVV10": {"on_each_member's_sign": {"agree": 3, "disagree": 0}, "on_each_pair's_order": {"agree": 3, "disagree": 0}, "mean_difference": -0.44, "mean_absolute_difference_as_percent_of_the_mean_size": 10.7, "mean_absolute_difference_in_changes_between_members_as_percent_of_their_mean_size": 4.7}, "HSE06 against r²SCAN+rVV10": {"on_each_member's_sign": {"agree": 3, "disagree": 0}, "on_each_pair's_order": {"agree": 3, "disagree": 0}, "mean_difference": 1.12, "mean_absolute_difference_as_percent_of_the_mean_size": 27.4, "mean_absolute_difference_in_changes_between_members_as_percent_of_their_mean_size": 11.6}}}, {"quantity": "the barrier to uniform reversal across the cation planes, in meV per formula unit", "methods_and_checks": ["DFT, from structures that the learned potential PET-MAD proposed. Each semilocal functional has its own relaxations, and any other method is a single point on those of r²SCAN+rVV10. A barrier is its top over the starting state, so it leaves out the larger climb from any lower structure on the way. Barriers have no measured values. The nearest checks against measurements follow, for r²SCAN+rVV10. The steepest slope of a uniform reversal's energy against its polarisation, on the route where it's least, against the coercive fields along c of (111) HfO2 films with Ce, Y or Zr: 7.7 times as large on 5 values (mark 50%). This missed our marks. Films switch by nuclei and moving walls."], "members": [{"member": "Hf0.5Zr0.5O2", "note": "Its own record lists a doubt. In LDA, the reversed state of the route across the cation planes relaxed to a structure nearer to the cubic phase.", "r²SCAN+rVV10": 168.2, "r²SCAN": 176.0, "PBEsol": 164.8, "HSE06": 191.8}, {"member": "HfO2", "r²SCAN+rVV10": 182.1, "r²SCAN": 190.6, "PBEsol": 177.0, "LDA": 177.7, "HSE06": 204.4}, {"member": "ZrO2", "note": "No value, as the reversed state relaxed to a structure nearer to the tetragonal phase."}], "agreement": {"margin": 2.0, "all methods": {"on_each_member's_sign": {"agree": 2, "disagree": 0}, "on_each_pair's_order": {"agree": 1, "disagree": 0}}, "r²SCAN against r²SCAN+rVV10": {"on_each_member's_sign": {"agree": 2, "disagree": 0}, "on_each_pair's_order": {"agree": 1, "disagree": 0}, "mean_difference": 8.15, "mean_absolute_difference_as_percent_of_the_mean_size": 4.7, "mean_absolute_difference_in_changes_between_members_as_percent_of_their_mean_size": 5.0}, "PBEsol against r²SCAN+rVV10": {"on_each_member's_sign": {"agree": 2, "disagree": 0}, "on_each_pair's_order": {"agree": 1, "disagree": 0}, "mean_difference": -4.25, "mean_absolute_difference_as_percent_of_the_mean_size": 2.4, "mean_absolute_difference_in_changes_between_members_as_percent_of_their_mean_size": 12.2}, "HSE06 against r²SCAN+rVV10": {"on_each_member's_sign": {"agree": 2, "disagree": 0}, "on_each_pair's_order": {"agree": 1, "disagree": 0}, "mean_difference": 23.0, "mean_absolute_difference_as_percent_of_the_mean_size": 13.1, "mean_absolute_difference_in_changes_between_members_as_percent_of_their_mean_size": 9.4}}}, {"quantity": "the polarisation that reverses across the cation planes, in μC/cm²", "methods_and_checks": ["DFT, from structures that the learned potential PET-MAD proposed. Each semilocal functional has its own relaxations, and any other method is a single point on those of r²SCAN+rVV10. The nearest checks against measurements follow, for r²SCAN+rVV10. The polarisation by the tetragonal route, against spontaneous ones inferred from Y-doped HfO2 films: 12% off on 3 values (mark 20%). This met our marks. That polarisation, against √3 times the remanent one of (111) HfO2 films with Ce, Y or Zr: 2.1 times as large on 5 values (mark 20%); the changes are 46% off; 2 of 2 go the right way. This missed our marks. A remanent value counts only the part of a film that is polar and switches."], "members": [{"member": "Hf0.5Zr0.5O2", "note": "Its own record lists a doubt. In LDA, the reversed state of the route across the cation planes relaxed to a structure nearer to the cubic phase.", "r²SCAN+rVV10": 70.4, "r²SCAN": 70.7, "PBEsol": 70.3}, {"member": "HfO2", "r²SCAN+rVV10": 69.8, "r²SCAN": 70.3, "PBEsol": 69.7, "LDA": 70.7}, {"member": "ZrO2", "note": "No value, as the reversed state relaxed to a structure nearer to the tetragonal phase."}], "agreement": {"margin": 0.3, "all methods": {"on_each_member's_sign": {"agree": 2, "disagree": 0}, "on_each_pair's_order": {"agree": 1, "disagree": 0}}, "r²SCAN against r²SCAN+rVV10": {"on_each_member's_sign": {"agree": 2, "disagree": 0}, "on_each_pair's_order": {"agree": 1, "disagree": 0}, "mean_difference": 0.4, "mean_absolute_difference_as_percent_of_the_mean_size": 0.6, "mean_absolute_difference_in_changes_between_members_as_percent_of_their_mean_size": 33.3}, "PBEsol against r²SCAN+rVV10": {"on_each_member's_sign": {"agree": 2, "disagree": 0}, "on_each_pair's_order": {"agree": 1, "disagree": 0}, "mean_difference": -0.1, "mean_absolute_difference_as_percent_of_the_mean_size": 0.1, "mean_absolute_difference_in_changes_between_members_as_percent_of_their_mean_size": 0.0}}}]}